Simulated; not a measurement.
{"material": "amorphous La₄₆Hf₄₀Sc₁₄ oxide", "nominal_atomic_percent": {"Hf": 14.81, "La": 17.04, "O": 62.96, "Sc": 5.19}, "how_its_cells_were_made": "The learned potential PET-MAD-S 1.6 cooled 6 melts of about 99 atoms (starting temperature 4200 to 4500 K) at 93 to 290 K/ps, with its pressure corrected to DFT's, to 45% of their starting temperature, and then to 300 K in a few ps. VASP, in r²SCAN+rVV10 without spin, then relaxed each glass's atoms and volume at 0 K. Springs kept the hot anions from pairing. So fast a quench leaves more disorder than a real glass has, and the composition may really crystallise or unmix.", "cell": "Number 1 of 6. One cell's values scatter about the glass's.", "atoms_in_the_cell": {"Hf": 15, "La": 17, "O": 63, "Sc": 5}, "structure": {"method": "A learned potential's quench, last relaxed in r²SCAN+rVV10 by our DFT code.", "cubic_cell_side_angstrom": 11.404, "positions_angstrom": {"Hf": [[4.42, 6.43, 11.15], [2.44, 10.17, 3.71], [5.48, 0.94, 5.26], [7.22, 7.77, 0.79], [1.63, 7.25, 9.05], [10.29, 0.98, 9.0], [2.2, 1.47, 9.44], [6.52, 7.88, 8.74], [2.7, 1.19, 1.3], [11.37, 0.95, 2.95], [1.75, 6.39, 1.33], [10.58, 8.78, 3.08], [7.3, 5.19, 2.5], [9.17, 6.34, 8.5], [4.12, 3.37, 10.89]], "La": [[1.67, 7.04, 5.39], [4.14, 5.25, 7.49], [7.59, 4.08, 10.66], [4.39, 9.87, 0.27], [8.77, 11.17, 0.47], [8.18, 2.32, 3.74], [6.22, 0.54, 9.14], [3.78, 3.73, 3.62], [2.09, 1.54, 5.79], [11.27, 3.98, 7.42], [11.09, 4.63, 3.58], [10.33, 7.09, 11.38], [4.35, 9.6, 6.72], [4.77, 7.17, 3.34], [8.98, 11.19, 6.06], [11.27, 3.22, 0.1], [8.52, 7.02, 5.21]], "O": [[3.63, 5.79, 5.42], [2.27, 0.26, 7.79], [5.1, 0.39, 7.18], [7.35, 3.39, 1.56], [9.05, 9.29, 4.41], [10.55, 6.93, 4.09], [0.84, 3.61, 5.41], [6.45, 11.17, 11.4], [8.34, 5.99, 0.84], [8.77, 8.79, 1.66], [3.41, 7.64, 1.15], [10.69, 10.61, 2.16], [10.31, 9.68, 10.84], [9.89, 0.91, 4.36], [5.66, 9.69, 8.74], [0.4, 8.05, 1.5], [8.53, 11.18, 9.11], [1.91, 2.03, 2.99], [5.86, 6.22, 1.23], [4.12, 2.58, 5.59], [3.42, 8.6, 4.56], [0.61, 0.12, 9.86], [0.87, 8.95, 4.12], [2.16, 2.65, 11.23], [3.41, 0.47, 10.71], [10.8, 7.62, 8.92], [5.27, 4.87, 10.21], [1.7, 9.11, 10.1], [7.23, 7.21, 3.33], [6.31, 10.36, 4.91], [8.25, 8.01, 10.26], [8.3, 8.18, 7.63], [5.91, 2.36, 10.73], [5.96, 8.97, 1.92], [5.45, 7.38, 7.15], [0.44, 2.54, 9.14], [10.65, 10.51, 7.81], [3.21, 5.03, 0.57], [0.6, 0.93, 0.92], [3.49, 2.98, 8.93], [2.03, 8.59, 7.37], [7.28, 5.86, 8.82], [9.38, 1.94, 10.57], [10.4, 2.67, 2.38], [5.65, 4.99, 3.57], [10.0, 1.86, 7.3], [1.63, 5.77, 7.61], [7.63, 0.24, 2.44], [5.8, 1.96, 3.52], [9.82, 4.96, 9.79], [4.22, 2.63, 1.4], [8.65, 4.76, 3.92], [2.19, 10.45, 1.7], [1.13, 6.34, 10.73], [2.04, 5.78, 3.21], [7.38, 1.43, 5.78], [0.01, 5.21, 1.37], [3.59, 6.82, 9.32], [1.05, 0.04, 4.42], [9.68, 5.59, 6.79], [4.38, 0.13, 1.93], [3.63, 11.28, 4.92], [5.74, 7.95, 10.72]], "Sc": [[0.67, 10.24, 0.23], [1.14, 10.13, 8.39], [9.46, 9.32, 9.04], [7.3, 9.8, 3.27], [5.91, 1.36, 1.5]]}}, "density": {"method": "The volume that VASP's r²SCAN+rVV10 gave after the learned potential's quench.", "known_error": "It was 4% from the measured density (root mean square) in 45 oxide glasses and dense films.", "g_per_cm3": 7.02}, "thermal_conductivity": {"method": "Calculated by the harmonic theory of Allen and Feldman, in r²SCAN+rVV10 without spin, by our plane-wave PAW DFT code. That relaxed the cell's atoms again at its volume, to 0.003 eV/Å, and found its force constants by perturbation theory, at 500 eV and Γ. They were interpolated to 4×4×4 wavevectors, with the long-ranged forces of the Born charges. A mode's diffusivity sums its couplings to the others by the heat flux, and we gave that sum's delta function a Gaussian's standard deviation of 0.98 meV, which is four spacings of the lower half of the modes. The modes have Bose–Einstein statistics, and the structure is frozen at every temperature. Anharmonicity, the long free paths of sound waves, any electrons' heat and a film's interfaces are left out.", "known_error": "It usually reads low, and it failed its check on films. For about 55 bulk oxide glasses at room temperature, it gave a median 0.8 of the measured value, and 0.65 to 1.1 for eight in ten. About a quarter of those were measured as diffusivities, which we multiplied by our own heat capacities. For 19 oxide and nitride films the median was 0.8 too, but that range was 0.5 to 1.6, and it predicted the changes between one laboratory's films no better than assuming none. In–Zn and In–Ga–Zn oxides read 0.45 to 0.75, and no oxide of Hf or Zr could be checked. Other temperatures are nearly unchecked, and the cold values can be much lower still, as Si₃N₄'s was at 100 K.", "at_300_k_w_per_m_k": 0.702, "along_x_y_and_z_at_300_k_w_per_m_k": [0.718, 0.719, 0.669], "by_temperature_w_per_m_k": {"100 K": 0.369, "150 K": 0.499, "200 K": 0.593, "250 K": 0.658, "300 K": 0.702, "400 K": 0.756, "500 K": 0.785, "600 K": 0.802}}, "dielectric_response": {"method": "Perturbation theory in r²SCAN+rVV10 by our DFT code, on a shifted 2×2×2 mesh, with the ions' part from the harmonic modes at Γ. One soft mode can dominate that part in a cell.", "known_error": "These weren't themselves checked against measurements. In 356 oxide cells both constants were a median 2% above those of a method in VASP, whose static constant erred by about 25% against measured oxides. That one was 1.6 to 1.8 times too high for five of nine films with much La or Zr, and only 0.4 to 0.6 of the four highest measured constants, those of Nb₂O₅, SrTa₂O₆, LaLuO₃ and a bismuth borate.", "electronic_dielectric_constant": 4.15, "static_dielectric_constant": 19.8, "mean_born_charges_e": {"Hf": 4.68, "La": 4.15, "O": -2.52, "Sc": 3.58}}, "notes_on_the_results": {"remarks": ["1 of the 6 melts showed Bragg peaks at first, and ended amorphous only when cooled again, faster."]}, "run_times": ["r²SCAN+rVV10 relaxation, perturbation theory with a field and Allen–Feldman sums in our DFT code (100 atoms): 724 s on 16 vCPUs (AMD EPYC)."]}